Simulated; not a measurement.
{"formula": "GaP", "space_group": "F-43m", "property": "a dopant's or impurity's charge states, levels and formation energy", "of": {"defect": "interstitial Zn"}, "series": ["Guests between the atoms in GaP (F-43m)", "Zn between the atoms in different crystals"], "results": {"r²SCAN": {"method": {"name": "r²SCAN supercell at one k-point, searched from several starting structures in PBEsol, with more supplied afterwards, corrected for its size, and set against HSE06's band edges, with the energies of the states that are stable or nearly so from a larger supercell of 128 atoms", "program": "VASP 6.6.1 for the supercells and the alignment of the band edges, and our DFT code for the host's permittivities, gap in HSE06 and competing phases, with our own scripts for the search, the relaxations and the size correction", "known_error": "As it's run here, against 10 measured levels of interstitials (all in Si or Ge), this method was 0.08 eV off on average, or 7% of the gap (18% at worst), where guessing mid-gap is 27% off. Any that it didn't find in the gap (2) count as at its edge. That passed our mark. The tests of the method as it's run here weren't blind: the calculation, and our rules for which values count, were refined after results on those cases had been seen, though nothing was fitted to them. Formation energies were checked only for 8 interstitial 3d metals in Si, and were 0.43 eV (16%) from measured ones on average, and mostly too low.", "formation_energies": "They are VASP's, all lowered by 0.03 eV, which is our DFT code's difference from it on single points at a charge of +2, each with its own elements. That is because VASP's PAW files here are lighter."}, "values": {"host_band_gap_in_HSE06_eV": 2.26, "stable_charges": null, "transition_levels": [{"charges": "+2/+1", "above_valence_band_eV": null, "below_conduction_band_eV": null}, {"charges": "+1/0", "above_valence_band_eV": null, "below_conduction_band_eV": null}], "formation_energy_with_fermi_level_at_valence_band_top_eV": {"+2": 0.72, "+1": null, "0": 3.08, "-1": 5.71, "-2": 7.64}, "formation_energy_with_fermi_level_in_mid_gap_eV": null, "growth_for_these_energies": {"favours_the_defect": "most", "chemical_potentials_from_elements_at_0_K_eV": {"Zn": 0.0}, "in_equilibrium_with": ["elemental Zn"]}, "unpaired_electrons": {"+2": 0, "+1": 1, "0": 0}}, "bader_charges": {"method": "Bader's partition of r²SCAN's density in our DFT code, on VASP's structures and spins, in units of e. They are usually much smaller than formal charges.", "by_the_cell's_charge": {"+2": {"guest": 0.76, "nearest_neighbours": [{"element": "Ga", "count": 6, "mean_charge": 0.92, "in_the_perfect_crystal": 0.92}, {"element": "P", "count": 4, "mean_charge": -0.98, "in_the_perfect_crystal": -0.92}]}, "0": {"guest": 0.61, "nearest_neighbours": [{"element": "Ga", "count": 1, "mean_charge": 0.4, "in_the_perfect_crystal": 0.92}, {"element": "P", "count": 4, "mean_charge": -0.93, "in_the_perfect_crystal": -0.92}]}}}, "second_code": {"method": "Our DFT code repeated the stable states in r²SCAN as single points on VASP's structures and spins, with its own PAW files and its own energies of the elements. It then searched each for a lower electronic state, with the spin free and the atoms held. The structures, the band edges, any change in a larger supercell and any hydrogen-like estimate are taken from the first calculation, so those aren't checked. For a localised carrier only the closed shell at its structure was repeated, since its energy is taken from that.", "search_by_charge": {"+2": "It found no state more than 0.05 eV lower.", "0": "It found no state more than 0.05 eV lower."}}}, "HSE06": {"method": {"name": "HSE06 supercell at one k-point, with the atoms relaxed from where r²SCAN left them after a search in PBEsol, and from the structures that were supplied afterwards, and corrected for its size, with r²SCAN's changes of energy in a larger supercell of 128 atoms", "program": "Our DFT code, after the semilocal runs in VASP 6.6.1, with our own scripts for the search, the relaxations and the size correction", "known_error": "As it's run here, against 9 measured levels of interstitials (all in Si or Ge), this method was 0.13 eV off on average, or 12% of the gap (28% at worst), where guessing mid-gap is 26% off. Any that it didn't find in the gap (2) count as at its edge. That missed our pass mark, since it lacked over a fifth of the levels. It gave no value for 1 more. The tests of the method as it's run here weren't blind: the calculation, and our rules for which values count, were refined after results on those cases had been seen, though nothing was fitted to them."}, "values": {"host_band_gap_eV": 2.26, "stable_charges": [2, 0], "further_charges_may_be_stable": true, "transition_levels": [{"charges": "+2/0", "above_valence_band_eV": 1.27, "below_conduction_band_eV": 0.99}]}}, "DD-RSH-CAM": {"method": {"name": "DD-RSH-CAM supercell at one k-point, with the atoms relaxed from where r²SCAN left them after a search in PBEsol, and from the structures that were supplied afterwards, and corrected for its size, with r²SCAN's changes of energy in a larger supercell of 128 atoms", "program": "Our DFT code, after the semilocal runs in VASP 6.6.1, with our own scripts for the search, the relaxations and the size correction", "known_error": "As it's run here, against 9 measured levels of interstitials (all in Si or Ge), this method was 0.23 eV off on average, or 20% of the gap (54% at worst), and mostly too high, where guessing mid-gap is 26% off. Any that it didn't find in the gap (2) count as at its edge. That missed our pass mark, since it lacked over a fifth of the levels. It gave no value for 1 more. The tests of the method as it's run here weren't blind: the calculation, and our rules for which values count, were refined after results on those cases had been seen, though nothing was fitted to them."}, "values": {"host_band_gap_eV": 2.31, "stable_charges": [2, 0], "further_charges_may_be_stable": true, "transition_levels": [{"charges": "+2/0", "above_valence_band_eV": 1.4, "below_conduction_band_eV": 0.92}]}}}, "formation_energy_from_the_elements_in_mid_gap": {"about": "The guest comes from its element at 0 K, and any atom that it replaces returns to its own, so no compound limits their chemical potentials. The Fermi level is in the middle of HSE06's gap, and each method has its own lowest charge there. The elements have r²SCAN's structures and magnetic orders in each method, but for weak moments and moves worth under 0.05 eV, and any change that r²SCAN found in a larger supercell is added in each, unless the notes on HSE06 say otherwise. Unless it's noted otherwise, the r²SCAN and rev-vdW-DF2 values are VASP's, shifted by our DFT code's difference from it on single points in r²SCAN. The HSE06 value comes from the same code and supercells as its levels, with no dispersion forces. The rev-vdW-DF2 value comes from single points in VASP on r²SCAN's structures and spins, at each charge within 0.5 eV of the lowest in r²SCAN. HSE06's and rev-vdW-DF2's formation energies haven't been checked against measurements.", "r²SCAN": {"no_value": "It isn't settled in this method."}, "HSE06": {"program": "our DFT code", "charge": 2, "energy_eV": 2.9, "by_charge_with_fermi_level_at_valence_band_top_eV": {"+2": 0.64, "0": 3.18}}, "rev-vdW-DF2": {"no_value": "It isn't settled in this method."}}, "explaining_quantities": {"about": "These are for the first supercell, and the charges that came out stable, except those whose energy is only an estimate. Each functional relaxes from the last one's structure, and stops once it's predicted to gain under 8 meV more (16 in r²SCAN, after its first step), so distances may be a few hundredths of an Å off its own minimum, or still the last one's. One k-point can split bonds that should be equal, by as much as 6% for a soft centre in a narrow gap, and so a splitting of that size doesn't show a real distortion. A guest's move off its site may be false too. Orbitals are Kohn–Sham ones at the supercell's one k-point, which misses the band edges, and count from that functional's own valence-band top with no correction for the cell's charge, so they aren't transition levels. The nearest atoms needn't all be bonded.", "host_band_edges_on_r²SCAN's_structure_with_the_mean_potentials_aligned": {"r²SCAN": {"valence_band_top_eV": 0.0, "conduction_band_bottom_eV": 1.85}, "HSE06": {"valence_band_top_eV": -0.25, "conduction_band_bottom_eV": 2.01}}, "host_static_permittivity_in_r²SCAN_principal_values": [11.4, 11.4, 11.4], "r²SCAN": {"moments_and_shares": "within VASP's atomic spheres", "by_charge": {"+2": {"is_settled": false, "no_atom_moved_in_this_functional": true, "nearest_atoms_Å": {"P": [2.4, 2.4, 2.4, 2.4], "Ga": [2.81, 2.83, 2.83, 2.83, 2.83, 2.86]}, "largest_move_of_a_host_atom_Å": 0.12, "the_cell's_moment_μB": 0, "highest_filled_orbital": {"eV": -0.19, "percent_on_the_guest": 0}, "lowest_empty_orbital": {"eV": 1.27, "percent_on_the_guest": 28}}, "+1": {"is_settled": false, "nearest_atoms_Å": {"P": [2.39, 2.39, 2.4, 2.41], "Ga": [2.8, 2.81, 2.81, 2.82, 2.82, 2.82]}, "largest_move_of_a_host_atom_Å": 0.09, "percent_of_the_trapped_carrier_on_the_guest": 29}, "0": {"is_settled": false, "nearest_atoms_Å": {"P": [2.23, 2.46, 2.48, 2.49], "Ga": [2.42]}, "largest_move_of_a_host_atom_Å": 2.12, "the_cell's_moment_μB": 0, "highest_filled_orbital": {"eV": 0.51, "percent_on_the_guest": 3}, "lowest_empty_orbital": {"eV": 2.17, "percent_on_the_guest": 1}}}}, "HSE06": {"moments_and_shares": "Hirshfeld's and Voronoi's, in our DFT code", "by_charge": {"+2": {"no_atom_moved_in_this_functional": true, "nearest_atoms_Å": {"P": [2.4, 2.4, 2.4, 2.4], "Ga": [2.81, 2.83, 2.83, 2.83, 2.83, 2.86]}, "largest_move_of_a_host_atom_Å": 0.12, "the_cell's_moment_μB": 0, "highest_filled_orbital": {"eV": -0.25, "percent_on_the_guest": 0}, "lowest_empty_orbital": {"eV": 1.79, "percent_on_the_guest": 19}}, "0": {"nearest_atoms_Å": {"P": [2.23, 2.47, 2.49, 2.5], "Ga": [2.43]}, "the_cell's_moment_μB": 0, "highest_filled_orbital": {"eV": 0.64, "percent_on_the_guest": 2}, "lowest_empty_orbital": {"eV": 2.61, "percent_on_the_guest": 1}}}}, "DD-RSH-CAM": {"moments_and_shares": "Hirshfeld's and Voronoi's, in our DFT code", "by_charge": {"+2": {"nearest_atoms_Å": {"P": [2.4, 2.41, 2.41, 2.41], "Ga": [2.82, 2.84, 2.84, 2.84, 2.84, 2.86]}, "largest_move_of_a_host_atom_Å": 0.12, "the_cell's_moment_μB": 0, "highest_filled_orbital": {"eV": -0.25, "percent_on_the_guest": 0}, "lowest_empty_orbital": {"eV": 1.97, "percent_on_the_guest": 18}}, "0": {"nearest_atoms_Å": {"P": [2.24, 2.48, 2.5, 2.51], "Ga": [2.45]}, "the_cell's_moment_μB": 0, "highest_filled_orbital": {"eV": 0.7, "percent_on_the_guest": 2}, "lowest_empty_orbital": {"eV": 2.69, "percent_on_the_guest": 1}}}}}, "structure": {"host": {"relaxed_in": "r²SCAN", "relaxed_by": "our DFT code", "cell": {"a": 5.452}, "sites": [["Ga", "4a", 0, 0, 0], ["P", "4c", 0.25, 0.25, 0.25]], "starting_structure": "a measured one from the Crystallography Open Database"}, "defect_in_r²SCAN": {"supercell_vectors_Å": [[-8.178, 0.0, 8.178], [0.0, 8.178, 8.178], [-8.178, 8.178, 0.0]], "the_16_nearest_atoms_from_the_guest_by_charge_Å": {"+2, not settled": [["P", -1.39, -1.37, -1.39], ["P", 1.39, -1.37, 1.39], ["P", -1.38, 1.41, 1.37], ["P", 1.37, 1.41, -1.38], ["Ga", 0.0, -2.81, 0.0], ["Ga", 2.83, 0.04, 0.01], ["Ga", 0.01, 0.04, 2.83], ["Ga", -2.83, 0.03, -0.01], ["Ga", -0.01, 0.03, -2.83], ["Ga", 0.0, 2.86, 0.0], ["P", 1.38, -4.08, -1.38], ["P", -1.38, -4.08, 1.38], ["P", 4.1, -1.35, -1.38], ["P", -1.38, -1.35, 4.1], ["P", -4.1, -1.35, 1.37], ["P", 1.37, -1.35, -4.1]], "+1, not settled": [["P", 1.38, 1.39, -1.38], ["P", -1.38, 1.39, 1.38], ["P", -1.39, -1.38, -1.39], ["P", 1.4, -1.38, 1.4], ["Ga", 0.0, -2.8, 0.01], ["Ga", 0.0, 2.81, 0.0], ["Ga", 0.0, 0.02, -2.81], ["Ga", -2.82, 0.01, 0.0], ["Ga", 2.82, 0.02, 0.01], ["Ga", 0.0, 0.01, 2.82], ["P", 1.37, -4.09, -1.37], ["P", -1.38, -4.09, 1.38], ["P", 1.37, -1.36, -4.1], ["P", 4.11, -1.36, -1.37], ["P", -4.11, -1.36, 1.38], ["P", -1.37, -1.36, 4.11]], "0, not settled": [["P", 1.3, -1.28, -1.28], ["Ga", -1.38, 1.39, 1.42], ["P", -1.49, 1.52, -1.22], ["P", 1.23, 1.53, 1.51], ["P", -1.52, -1.23, 1.54], ["Ga", -0.16, -2.55, -2.57], ["Ga", 2.59, -2.56, 0.18], ["Ga", 2.58, 0.18, -2.57], ["Ga", -2.88, 0.18, -2.54], ["Ga", -2.9, -2.56, 0.17], ["Ga", -0.16, -2.55, 2.91], ["Ga", 2.56, 0.18, 2.9], ["Ga", -0.15, 2.9, -2.56], ["Ga", 2.57, 2.91, 0.16], ["Ga", -2.94, 2.95, 0.12], ["Ga", -2.96, 0.1, 2.97]]}}}, "notes": {"on all the methods": ["Charges from +2 to −2 were calculated, in a supercell of 54 atoms whose images lie 11.6 Å apart. There, at one mean-value k-point, away from Γ, VASP relaxed 73 defect structures with PBEsol, and then, with r²SCAN, the best at each charge that the defect held. A relaxation stops, often at its first step in the second functional, once it is predicted to gain under 4 meV more in the first or 8 meV in the second (16 after its first step), and that gain is counted. One that runs out of steps may have up to 50 meV left. The size correction (after Kumagai and Oba) uses a static permittivity of 11.4. Of the structures in PBEsol, 48 began from random places, at charges of +2, +1, 0 and −1, and four of these came to no usable end. Where PBEsol left other forms near the best there, the lowest few were relaxed in r²SCAN too. Last, eight in PBEsol began from the best structure of a nearby charge. That stage, with its finds carried to nearby charges, lowered the first supercell's own state by 0.47 eV at 0, 0.38 eV at −1 and 1.01 eV at −2. After all that, two more structures were supplied, since other runs of ours suggested a lower state or a further stable charge. At −1 there was one that we had reached by relaxations, at this charge or others, from a starting structure with the guest in a host atom's place and that atom beside it. At −2 there was one that we had reached by relaxations, at this charge or others, from a structure that our searches by DFT had found for another guest in this crystal. Each was relaxed in r²SCAN in the first supercell and, if it was sound there, in the larger one, which decides. That lowered r²SCAN's own state by 0.18 eV at −1 and 0.59 eV at −2. Each form that we had reached so was also tried in PBEsol at any nearby charge where it seemed promising, and only the best were supplied.", "But for what was supplied, only its likeliest places and some random ones were calculated, so a lower one may have been missed.", "A guest that takes a host atom's site, and leaves that atom between the others, can count as this defect too, but the search often misses such forms. The values aren't compared with those of the two as separate defects, which may cost less.", "At a charge of 0 it has in effect taken one Ga's site in the first supercell, so the atom without a site is the host's.", "Only the nearest neighbours are listed, so longer bonds may be left out.", "Every value leaves out spin–orbit coupling, which in r²SCAN narrows the host's gap by 0.03 eV (1%).", "The host was relaxed with its symmetry kept. On a coarser k-mesh that both codes took, VASP's gap with the supercell's PAW files differs from our DFT code's in HSE06 by +0.000 eV (+0.0%), and in DD-RSH-CAM by +0.011 eV (+0.5%).", "DD-RSH-CAM's share of exact exchange comes from the electronic permittivity in r²SCAN, and wasn't made self-consistent. Fitted to the screening in the random-phase approximation on r²SCAN's bands, its inverse range is 1.25 Å⁻¹.", "The search can still miss a lower structure. In 91 settled defects of a random sample, twelve further random starting structures at each charge that they held lowered the least energy at some Fermi level by over 0.1 eV in 11, in r²SCAN's first supercell. The median of those falls was 0.4 eV (17% of the gap), and the largest 1.9 eV. Counting unstable charges too, 27 of 424 states fell by over 0.1 eV. This record's values include no such further random structures.", "At a charge of 0 and −1, the stage with random starts replaced the search's earlier state, for a gain of under 0.5 eV. That earlier state didn't go on to any larger supercell or hybrid, where it could be the lower. ", "To scale any error here, 0.1 eV is 4.4% of this crystal's gap in HSE06. The tests and other runs of ours that the methods' notes cite mostly used earlier builds of the programs."], "on r²SCAN": ["Aligned by the mean electrostatic potential, HSE06's valence-band top lies 0.25 eV below r²SCAN's, and its conduction-band bottom 0.16 eV above r²SCAN's, whose gap is 1.85 eV with the supercell's settings. Unless it is said below, a deep level stays put while those edges move, so its depth changes by that edge's shift.", "With r²SCAN, VASP also relaxed the states that are stable or nearly so in a larger supercell, of 128 atoms whose images lie 15.4 Å apart, and corrected them likewise. That changed their energies by −0.03 eV at +2, +0.03 eV at +1, +0.06 eV at +1 with the electron trapped, −0.06 eV at 0, −0.05 eV at −1 and +0.06 eV at −2. The results include those changes, while the structures and the relaxation that follows a capture are the first cell's. Any other charge takes the change of the nearest one that was repeated without a trapped carrier. Counting from the valence-band top, the first cell alone gave (+2/+1) at 1.02 eV; (+1/0) unsettled at 1.38 eV; (0/−2) at 2.22 eV. Not all of that is settled. A still larger cell might move (+1/0) by up to as much again, either way.", "No negative state was found to be stable in the gap (though the crossing (0/−2) lies only 0.02 eV inside the conduction band).", "At a charge of +2, it has 4 P at 2.40 Å and 6 Ga at 2.81 to 2.86 Å. At a charge of 0, it has 4 P at 2.23 to 2.49 Å and 1 Ga at 2.42 Å, and one Ga atom has moved 2.1 Å away from it. At a charge of +1 the defect has the localised electron. 29% of its orbital is on one Zn, with 27% in all on three Ga, up to 4.8 Å away. The Zn's 4 bonds to P, of 2.40 Å, change by between −0.01 and +0.01 Å.", "At a charge of −2 it or the atoms near it can rearrange, but the best such structure that was found misses being stable by 0.04 eV where it comes nearest: it has 4 P at 2.32 to 2.42 Å and 1 Ga at 2.74 Å, and one Ga atom has moved 2.7 Å away from it.", "The following capture's numbers are only for information, and aren't settled, since the energy of one of its two charges isn't. At a charge of +1 the defect can capture a hole from the valence-band top, which frees 1.11 eV. The atoms then move, by 0.9 amu^½ Å in mass-weighted distance, and give 0.12 eV to phonons, so the emission peaks at 0.99 eV. Of that relaxation, 0.06 eV is the correction for the cell's size, mostly for the ions' polarisation beyond it. The motion and its forces are only those within the cell. They relax too little within the cell for the phonons' energy to be told from noise, but by a classical estimate the band is 0.18 eV wide at half its height at 300 K. As it came, that energy is 33 meV, for a Huang–Rhys factor of 3.5, which is only for information. The two states' parabolas cross 2.1 eV up, which is the classical barrier to capture without light. Any error in HSE06's gap passes into these energies.", "At a charge of +1 the electron is loosely trapped. In our tests such ones came out up to 1.1 eV deeper than in HSE06, so that charge's energy and levels aren't settled. That charge may be the lowest in mid-gap, so the energy there isn't settled.", "These numbers aren't settled, and are only for information. The charges that came out stable are +2, +1 and 0. With the Fermi level at the valence-band top, the formation energy came out at 1.83 eV at a charge of +1. A localised carrier's energy is from an orbital of the distorted cell without it, and moves with its band edge from r²SCAN to HSE06. Counted from the valence-band top, the runs put the level (+2/+1) at 1.11 eV and the level (+1/0) at 1.26 eV. In mid-gap the formation energy came out at 2.96 eV.", "The chemical potentials rest on energies at 0 K in r²SCAN, by our DFT code, of the elements, the host and any competing phases, each relaxed within its symmetry and searched for lower magnetic states in small cells. Those phases were picked from lists of known and predicted crystals by earlier calculations and learned potentials' estimates, so one may have been missed. Unmeasured cells that seem to be only the host with a little of the guest weren't counted."], "on HSE06": ["Our DFT code then relaxed the perfect cell and eight of the defect's structures in HSE06, on the same lattice. The perfect cell's atoms hardly moved. The valence-band top is the perfect cell's highest level, moved by HSE06's step from its k-point to the true top, and the gap of 2.3 eV is HSE06's by our DFT code.", "At each structure's end our DFT code searched for a lower electronic state, with the net spin free. The atoms were held in that search, so it can miss a state that is lower only once they have moved. For the states that count it found none more than 0.03 eV lower.", "Last, this hybrid relaxed the defect straight from each supplied structure. At −2 that gave the state that counts, whose gain on relaxing is from there. At −1 that gave no clearly lower state that is counted.", "With r²SCAN, VASP also relaxed the states that are stable or nearly so in a larger supercell, of 128 atoms whose images lie 15.4 Å apart, and corrected them likewise. That changed their energies by −0.03 eV at +2, +0.06 eV at +1, −0.06 eV at 0, −0.05 eV at −1 and +0.06 eV at −2. HSE06 wasn't run in that cell, and its energies at those charges are given the same changes. A still larger cell might move a level by up to as much again, either way. Any other charge takes the change of the nearest one that was repeated without a trapped carrier. Where its own electron is spread and not trapped, that state takes the change of the one without it. But the hybrid's state takes −0.06 eV at −1 instead, which is r²SCAN's change for another of its structures or spins.", "As the Fermi level rises through the gap, the defect's charge goes from +2 to 0. (+2/0) lies 1.27 eV above the valence-band top and 0.99 eV below the conduction-band bottom. It takes more than one electron at once, but there the charge +1 lies 0.04 eV higher, so near that a negative U isn't shown. No negative state was found to be stable in the gap (though the crossing (0/−2) lies only 0.07 eV inside the conduction band).", "Counting from the valence-band top, the study from r²SCAN's energies, in the same gap, has (+2/+1) at 1.11 eV; (+1/0) at 1.26 eV. That study's energy at a charge of +1 isn't plain r²SCAN's, whose self-interaction tends to spread a carrier. The trapped electron's energy is taken from its orbital, as calculated in the same structure without that carrier. Not all of that study's levels are settled.", "At a charge of +2, it has 4 P at 2.40 Å and 6 Ga at 2.81 to 2.86 Å. At a charge of 0, it has 4 P at 2.23 to 2.50 Å and 1 Ga at 2.43 Å, and one Ga atom has moved 2.1 Å away from it.", "At a charge of −2 it can rearrange, but the best such structure that was found misses being stable by 0.14 eV where it comes nearest: it has 4 P at 2.33 to 2.42 Å and 1 Ga at 2.75 Å, and one Ga atom has moved 2.7 Å away from it.", "The defect's own relaxation in HSE06 gained 0.00 eV at +2, 0.00 eV at +1, 0.01 eV at 0, 0.01 eV at −1 and 0.01 eV at −2. With self-interaction taken out, the study in r²SCAN traps an electron 1.15 eV from the conduction-band bottom, at a charge of +1. Methods can differ by half an eV or more on such a carrier, even on one structure.", "The following capture's numbers are only for information, and aren't settled, since one of its two states isn't counted as stable. At a charge of 0 the defect can capture a hole from the valence-band top, which frees 1.22 eV. The atoms then rearrange, by 26.4 amu^½ Å in mass-weighted distance, and give 0.77 eV to phonons, so the emission peaks at 0.46 eV. Of that relaxation, 0.03 eV is the correction for the cell's size, mostly for the ions' polarisation beyond it. The motion and its forces are only those within the cell. An atom moves by 1.5 Å or more, even to the nearest copy of the final structure. Any error in HSE06's gap passes into these energies. So this capture's relaxation probably includes a step from one well to another, which one pair of parabolas doesn't describe, and no phonon energy, Huang–Rhys factor, barrier or width is given. This capture is at the level (+1/0), 1.22 eV above the valence-band top and 1.04 eV below the conduction-band bottom. That isn't among the levels above, since the state at a charge of +1 misses being stable by 0.04 eV where it comes nearest. In that state, with one unpaired electron and 36% of the atoms' spin on one Zn and two Ga, it has 4 P at 2.40 Å and 6 Ga at 2.81 Å. The guest has a host atom's site at a charge of 0 but not at +1, so the zero-phonon line and any relaxation energy include that rearrangement, which a capture may not bring about."], "on DD-RSH-CAM": ["Our DFT code then relaxed the perfect cell and eight of the defect's structures in DD-RSH-CAM, on the same lattice. The perfect cell's atoms hardly moved. The valence-band top is the perfect cell's highest level, moved by DD-RSH-CAM's step from its k-point to the true top, and the gap of 2.3 eV is DD-RSH-CAM's by our DFT code. DD-RSH-CAM's share of exact exchange falls from 100% at short range to 11% at long range, which is the inverse of the crystal's electronic permittivity, and is half way between at 0.4 Å.", "At each structure's end our DFT code searched for a lower electronic state, with the net spin free. The atoms were held in that search, so it can miss a state that is lower only once they have moved. For the states that count it found none more than 0.03 eV lower.", "Last, this hybrid relaxed the defect straight from each supplied structure. At −2 that gave the state that counts, whose gain on relaxing is from there. At −1 that gave no clearly lower state that is counted.", "With r²SCAN, VASP also relaxed the states that are stable or nearly so in a larger supercell, of 128 atoms whose images lie 15.4 Å apart, and corrected them likewise. That changed their energies by −0.03 eV at +2, +0.06 eV at +1, −0.06 eV at 0, −0.05 eV at −1 and +0.06 eV at −2. DD-RSH-CAM wasn't run in that cell, and its energies at those charges are given the same changes. A still larger cell might move a level by up to as much again, either way. Any other charge takes the change of the nearest one that was repeated without a trapped carrier. Where its own electron is spread and not trapped, that state takes the change of the one without it. But the hybrid's state takes −0.06 eV at −1 instead, which is r²SCAN's change for another of its structures or spins.", "As the Fermi level rises through the gap, the defect's charge goes from +2 to 0. (+2/0) lies 1.40 eV above the valence-band top and 0.92 eV below the conduction-band bottom. It takes more than one electron at once, but there the charge +1 lies 0.03 eV higher, so near that a negative U isn't shown. No negative state was found to be stable in the gap (though the crossing (0/−2) lies only 0.07 eV inside the conduction band).", "Counting from the valence-band top, the study from r²SCAN's energies, in HSE06's gap of 2.3 eV, has (+2/+1) at 1.11 eV; (+1/0) at 1.26 eV. That puts (+2/+1) 1.15 eV and (+1/0) 1.00 eV below HSE06's conduction-band bottom. That study's energy at a charge of +1 isn't plain r²SCAN's, whose self-interaction tends to spread a carrier. The trapped electron's energy is taken from its orbital, as calculated in the same structure without that carrier. Not all of that study's levels are settled.", "At a charge of +2, it has 4 P at 2.41 Å and 6 Ga at 2.82 to 2.86 Å. At a charge of 0, it has 4 P at 2.24 to 2.51 Å and 1 Ga at 2.45 Å, and one Ga atom has moved 2.1 Å away from it.", "At a charge of −2 it can rearrange, but the best such structure that was found misses being stable by 0.13 eV where it comes nearest: it has 4 P at 2.33 to 2.43 Å and 1 Ga at 2.75 Å, and one Ga atom has moved 2.7 Å away from it.", "The defect's own relaxation in DD-RSH-CAM gained 0.01 eV at +2, 0.01 eV at +1, 0.03 eV at 0, 0.02 eV at −1 and 0.01 eV at −2. With self-interaction taken out, the study in r²SCAN traps an electron 1.15 eV from the conduction-band bottom, at a charge of +1. Methods can differ by half an eV or more on such a carrier, even on one structure.", "The following capture's numbers are only for information, and aren't settled, since one of its two states isn't counted as stable. At a charge of 0 the defect can capture a hole from the valence-band top, which frees 1.37 eV. The atoms then rearrange, by 26.3 amu^½ Å in mass-weighted distance, and give 0.79 eV to phonons, so the emission peaks at 0.58 eV. Of that relaxation, 0.03 eV is the correction for the cell's size, mostly for the ions' polarisation beyond it. The motion and its forces are only those within the cell. An atom moves by 1.5 Å or more, even to the nearest copy of the final structure. Any error in DD-RSH-CAM's gap passes into these energies. So this capture's relaxation probably includes a step from one well to another, which one pair of parabolas doesn't describe, and no phonon energy, Huang–Rhys factor, barrier or width is given. This capture is at the level (+1/0), 1.37 eV above the valence-band top and 0.94 eV below the conduction-band bottom. That isn't among the levels above, since the state at a charge of +1 misses being stable by 0.03 eV where it comes nearest. In that state, with one unpaired electron and 35% of the atoms' spin on one Zn and two Ga, it has 4 P at 2.42 Å and 6 Ga at 2.81 Å. The guest has a host atom's site at a charge of 0 but not at +1, so the zero-phonon line and any relaxation energy include that rearrangement, which a capture may not bring about."]}, "run_times": ["HSE06 single point, with a search for lower states, in our DFT code, 2 runs (54 to 55 atoms): 87 to 494 s each on 8 vCPUs (AMD EPYC, Intel Xeon).", "HSE06 relaxation, with a search for lower states, in our DFT code, 8 runs (54 to 55 atoms): 44 to 594 s each on 8 vCPUs (AMD EPYC, Intel Xeon).", "HSE06 band edges of the host in our DFT code (2 atoms): 6 s on 16 vCPUs (AMD EPYC).", "DD-RSH-CAM single point, with a search for lower states, in our DFT code, 2 runs (54 to 55 atoms): 125 to 241 s each on 8 vCPUs (AMD EPYC).", "DD-RSH-CAM relaxation, with a search for lower states, in our DFT code, 8 runs (54 to 55 atoms): 57 to 780 s each on 8 vCPUs (AMD EPYC, Intel Xeon).", "DD-RSH-CAM band edges of the host in our DFT code (2 atoms): 6 s on 16 vCPUs (AMD EPYC).", "HSE06 relaxation, with a search for lower states, in our DFT code, 2 runs (55 atoms): 12 to 14 s each on one H100.", "DD-RSH-CAM relaxation, with a search for lower states, in our DFT code, 2 runs (55 atoms): 16 to 18 s each on one H100.", "HSE06 single point of a reference in our DFT code (2 atoms): 15 s on 8 vCPUs (AMD EPYC).", "r²SCAN single point, with a search for lower states, in our DFT code, 4 runs (54 to 55 atoms): 28 to 53 s each on 8 vCPUs (AMD EPYC, Intel Xeon).", "r²SCAN single point of a reference in our DFT code (2 atoms): 3 s on 8 vCPUs (AMD EPYC)."]}